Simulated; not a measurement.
{"formula": "TlFeIrO6", "space_group": "P312", "property": "orbital make-up of the electronic states", "method": {"name": "r²SCAN+U (U = 2.5 eV on Fe), with Löwdin's projections of the states", "program": "our DFT code", "known_error": "In our tests on eleven compounds of Cr to Ni, VASP's U, which acts on other orbitals than our DFT code's, gave the d states 1 to 9 points more of the valence edge, in one made the lowest empty state another band's, and moved the d states' centre up by up to 0.4 eV and the anion's p down by up to 0.6 in the five where those were compared, while another choice of orbitals often changes a share by 10 to 60% of itself."}, "notes": ["Our DFT code projects the states on free atoms' orbitals, made orthogonal by Löwdin's method, and our own script averages over energy, so counts and shares are approximate.", "A shell's centre is the mean energy of the middle 80% of its filled states, over all its element's atoms, and its marks are the means around their 10% and 90% points. Its count includes its share of the bonds, so a formally empty shell has one too.", "What a shell has below the lowest energy that is counted, as in the 2s bands of N, O and F, is left out, so its count can be short.", "Energies are from the valence-band top, and states are counted down to −12 eV, or −17 for Tl 6s. A shell may have gaps between its marks, so its centre is a mean and needn't be a level. Weight in a distant band can pull a mark far out, and the centre too.", "The U lowers the filled states of the shell that it acts on and raises the empty ones, so these figures depend on its size.", "The shares of the highest filled and the lowest empty state are means over any states that are degenerate with them. Those within 0.3 eV can differ, since a flatter band nearby can outweigh that state.", "The rest of the states lies in shells that aren't named, such as most elements' outer s, or in no orbital, as between the atoms. Most metals' empty p shells aren't projected on, so their neighbours' counts and shares take in part of that weight.", "These states are calculated without spin–orbit coupling, which would split Ir 5d and Tl 6p, and could mix or swap the make-up of the band edges.", "The remaining notes are on the crystal's structure and ground state.", "The ground state's band edges weren't searched for again with spin–orbit coupling, so its gap with that may be too wide. The ground state's two gaps alone don't show whether spin–orbit coupling has inverted the bands.", "The magnetic orders were compared without spin–orbit coupling, which is strong on Ir, and can change which is lowest.", "r²SCAN+U can choose the wrong magnetic order, or give one to a crystal that really has none."], "caution": "The crystal's structure or ground state is in some doubt; see the notes after the results.", "structure": {"cell": {"a": 5.178, "c": 4.669}, "sites": [["Tl", "1a", 0, 0, 0], ["Fe", "1d", "1/3", "2/3", 0.5], ["Ir", "1f", "2/3", "1/3", 0.5], ["O", "6l", 0.3701, 0.0095, 0.7258]], "relaxed_in": "r²SCAN+U (U = 2.5 eV on Fe)", "starting_structure": "a calculated one from the Alexandria database"}, "values": {"filled_shells": {"Tl 6s": {"electrons_per_atom": 0.8, "centre_eV": -5.97, "lower_mark_eV": -8.0, "upper_mark_eV": -2.0}, "Tl 6p": {"electrons_per_atom": 0.6, "centre_eV": -4.36, "lower_mark_eV": -7.1, "upper_mark_eV": -1.4}, "Fe 3d": {"electrons_per_atom": 5.6, "centre_eV": -6.08, "lower_mark_eV": -7.5, "upper_mark_eV": -2.2}, "Ir 5d": {"electrons_per_atom": 6.1, "centre_eV": -5.01, "lower_mark_eV": -7.4, "upper_mark_eV": -0.6}, "O 2p": {"electrons_per_atom": 4.9, "centre_eV": -3.45, "lower_mark_eV": -6.9, "upper_mark_eV": -1.0}}, "shares_within_0.3_eV_of_the_valence_band_top_percent": {"O 2p": 64, "Ir 5d": 26, "Fe 3d": 5, "Tl 6p": 1, "Tl 6s": 1, "the rest": 3}, "shares_within_0.3_eV_of_the_conduction_band_bottom_percent": {"O 2p": 45, "Ir 5d": 41, "Tl 6s": 6, "Fe 3d": 3, "Tl 6p": 1, "the rest": 4}, "shares_of_the_highest_filled_state_percent": {"O 2p": 70, "Ir 5d": 19, "Fe 3d": 8, "the rest": 3}, "shares_of_the_lowest_empty_state_percent": {"O 2p": 46, "Ir 5d": 35, "Tl 6s": 9, "Fe 3d": 5, "Tl 6p": 1, "the rest": 4}}, "ground_state": {"method": "r²SCAN+U", "program": "our DFT code", "energy_above_hull_meV_per_atom": 64, "magnetic_order": "antiferromagnetic"}, "notes_on_the_results": {"notes": ["The remaining notes are on the crystal's structure and ground state.", "In its magnetic order, a distortion shifts atoms by up to 0.02 Å, which is averaged out in the structure that is given.", "The electrons with a U may settle in several states, and this is the lowest that a search found in this cell.", "The crystal has moments on Ir, which has no U, and in our tests on such compounds so narrow a gap in r²SCAN+U was typically a seventh of HSE06's."]}, "run_times": {"this_property": ["Our DFT code, r²SCAN+U single point with density of states (36 atoms, 5×5×5 k-mesh, 9×9×9 k-mesh for the density of states, spin-polarised): 18 min on 16 vCPUs (Intel Xeon)."]}}